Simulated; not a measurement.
{"formula": "Li2AgZnF6", "space_group": "P1", "property": "magnetic ordering temperature, exchange couplings and magnons", "method": {"name": "r²SCAN fit to collinear orders' energies, with a classical Monte Carlo", "program": "The DFT code and UppASD 6.0.2", "known_error": "Our tests had too few crystals with such spins to give its error."}, "notes": ["The couplings are from the energies of collinear orders, with the relaxed crystal held. 20 runs were made, in cells of up to 40 atoms. The k-meshes have 24 to 60 points.", "The magnons are from linear spin-wave theory without anisotropy.", "The Curie–Weiss temperature is much rougher than an ordering temperature, and can have the wrong sign where couplings compete.", "A coupling's neighbours are the number of such pairs that an atom of its first site has, on average.", "With the same couplings, quantum spins S would have mean-field and Curie–Weiss temperatures (S + 1)/S times as large as these classical ones.", "The remaining notes are on the crystal's structure and ground state.", "r²SCAN can choose the wrong magnetic order, or give one to a crystal that really has none."], "caution": "The crystal's structure or ground state is in some doubt; see the notes after the results.", "values": {"neel_temperature_K": null, "mean_field_temperature_K": 7.2, "curie_weiss_temperature_K": -4.9, "model_keeps_the_order": true, "magnon_bandwidth_meV": 4.7, "fastest_magnon_speed_km_per_s": 3.0, "slowest_magnon_speed_km_per_s": 0.33, "mean_spins_with_what_they_induce_μB": {"Ag": 1.0}, "chief_couplings": [{"pair": "Ag–Ag", "distance_Å": 5.12, "neighbours": 2, "spins": "parallel", "J_meV": -0.05}, {"pair": "Ag–Ag", "distance_Å": 5.27, "neighbours": 2, "spins": "opposed", "J_meV": 0.11}, {"pair": "Ag–Ag", "distance_Å": 5.45, "neighbours": 2, "spins": "opposed", "J_meV": -0.65}, {"pair": "Ag–Ag", "distance_Å": 5.73, "neighbours": 2, "spins": "parallel", "J_meV": 0.14}, {"pair": "Ag–Ag", "distance_Å": 5.79, "neighbours": 2, "spins": "parallel", "J_meV": 0.05}, {"pair": "Ag–Ag", "distance_Å": 7.46, "neighbours": 2, "spins": "opposed", "J_meV": -0.25}]}, "structure": {"cell": {"a": 5.118, "b": 5.273, "c": 5.453, "alpha": 64.54, "beta": 89.72, "gamma": 61.42}, "sites": [["Li", "1a", 0, 0, 0], ["Li", "1a", 0.4756, 0.9792, 0.5128], ["Ag", "1a", 0.761, 0.4316, 0.3694], ["Zn", "1a", 0.2668, 0.4309, 0.8802], ["F", "1a", 0.0355, 0.5882, 0.1463], ["F", "1a", 0.214, 0.8729, 0.7207], ["F", "1a", 0.3132, 0.003, 0.1684], ["F", "1a", 0.5273, 0.2426, 0.6499], ["F", "1a", 0.6791, 0.2268, 0.1459], ["F", "1a", 0.8632, 0.5628, 0.66]], "relaxed_in": "r²SCAN", "starting_structure": "a calculated one from the Alexandria database"}, "ground_state": {"method": "r²SCAN", "program": "dft", "energy_above_hull_meV_per_atom": 40, "magnetic_order": "antiferromagnetic"}, "notes_on_the_results": {"notes": ["They are fitted to E = −Σ J e·e over pairs of unit vectors, so a positive J favours parallel spins. There are 7 couplings, out to 7.5 Å, which take in those of longer bonds. Of the couplings, 1 is too small to tell from none, and taken as none. The fit misses the energies by 0.01 meV per spin, where those energies span 2.2 meV per spin. Divalent silver is like divalent copper, for which KCuF₃ came out over four times too warm, and it has hardly been tested here.", "All of one atom's couplings add up to: Ag +1.86 meV. In such a sum each counts as positive where it favours this order. In the model, parallel spins lie 1.6 meV per spin above this order, with the structure held.", "In the model this order is stable against every small turn, so no spiral, canting or other order lies lower.", "In a classical Monte Carlo (UppASD) it orders at 4.1 K, against 7.2 K in mean field. In one direction the order has next to no stiffness, so the Monte Carlo's figure depends much on the shape of the sample that was simulated, and isn't given as a value.", "The remaining notes are on the crystal's structure and ground state.", "Without a U, the gap in r²SCAN of a compound with moments on an open d shell can be several times too narrow."]}, "run_times": {"this_property": ["r²SCAN single point, 20 runs (spin-polarised): from 11 s (20 atoms, 48 k-points) to 44 s (40 atoms, 24 k-points) on 16 vCPUs, summing to 6.7 min.", "UppASD, classical Heisenberg Monte Carlo temperature scan with the model's ground state and spin waves (2 spins and 12 couplings per cell, supercells of some thousands of spins): 23 s on 16 vCPUs (AMD EPYC).", "Together these used 1.9 vCPU-hours."]}}